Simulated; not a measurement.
{"fragment": "SiH2Cl", "formula": "SiH2Cl", "face": "CoSi₂(111)", "about": "Part of a network of reactions for the thermal atomic layer deposition of CoSi2 on itself. The slab was cut from the crystal at rev-vdW-DF2's lattice (a = 5.349 Å), and is 10.7 Å thick, with its lowest 50% of atoms held and Si outermost. In rev-vdW-DF2 it had the lowest surface energy of 18 endings of 9 low-index faces that aren't polar, each in its smallest cell, at chemical potentials midway between those of the film's equilibria with its two neighbouring solids. In rev-vdW-DF2's tests of this slab with Cl, CO and an adatom, a finer k-mesh than the energies' moved an energy of adsorption by up to 0.02 eV (1.6%), a wider cell (where the site was the same) by 0.01 eV (1.2%), and more held layers by 0.09 eV (7.5%), where the percentages are of those energies' mean size.", "method": "Plane-wave PAW DFT. rev-vdW-DF2 made the structures and vibrations, from starts that learned potentials proposed, and r²SCAN+rVV10, optB88-vdW and RPBE are single points on those structures. optB88-vdW is close kin to rev-vdW-DF2, so their agreement shows little, and RPBE has no dispersion, so it binds large fragments too weakly. A star marks what is adsorbed. Each fragment is alone in its cell on a clean face, where a film that grows is crowded and rough. Energies are electronic, with no zero-point energy unless they say so. The slab is Co36Si72, with its lowest 54 atoms held, in a cell of 1.12 nm² by 27.5 Å, with a dipole correction. Its k-mesh is 2×2 shifted for structures and 3×3 shifted for energies, which are extrapolated from a Gaussian smearing of 0.2 eV. Each energy had a search for lower electronic states. rev-vdW-DF2's also tested for a magnet, and the other methods have spin only where it found one. Free molecules and solids were relaxed in rev-vdW-DF2 too, in cells and meshes of their own, and each method has one cutoff for them and the slab. Atoms count as bonded within 1.22 times the sum of their covalent radii plus 0.1 Å, and hollows of different stacking aren't told apart. Wavenumbers are with the slab held still, so by the reduced mass the stretch of a bond to one of its atoms is too low, by up to about half where that atom is much the lighter.", "search": "The learned potential PET-MAD relaxed 40 starts, which were made by docking it at random sites. It then tried 16 changes to the lowest. Another learned potential relaxed 96 more starts. DFT relaxed 5 of the proposed structures.", "known_errors": ["Against 9 binding energies of H, O and small molecules on Ru, Rh and Ir, derived from measurements, the mean absolute error was 0.33 eV (29% of the mean size) in rev-vdW-DF2, 0.49 (43%) in r²SCAN+rVV10, 0.33 (29%) in optB88-vdW and 0.29 (25%) in RPBE. In rev-vdW-DF2, all of them were too strong. RPBE's error is mostly that of NH₃ and two alkanes, which it binds too weakly or not at all. In rev-vdW-DF2, 7 differences between them of over 0.2 eV (0.61 on average) were 25% off, and 100% had the right sign. So rev-vdW-DF2 missed our pass mark (0.2 eV and 25%, with differences under 50% off and 85% right in sign). Trends between faces are barely tested. No measured case had a halogen, a precursor or a large ligand, or was on Mo or a compound.", "A random 75 early fragments were searched again, about three times as hard and from another seed. In rev-vdW-DF2 that found a state over 0.1 eV lower (3% of a mean formation energy) in 6 of them, by at most 0.8 eV. The larger ones among them had had about 50 to 65 starts on PET-MAD, where later ones have 112."], "formation_energy_eV": {"reaction": "SiH4(g) + HCl(g) → SiH2Cl* + 1.5 H2(g)", "rev-vdW-DF2": -1.74, "r²SCAN+rVV10": -1.89, "optB88-vdW": -1.72, "RPBE": -1.1, "range": "0.79 eV, 49% of their mean size (0.17 eV without RPBE)", "signs": "agree"}, "in_rev-vdW-DF2": {"bonded": "Si to 1 Co and 1 Si", "bonds_to_the_slab_Å": {"Si1–Co(s)": [2.35], "Si1–Si(s)": [2.82]}, "own_bonds_Å": {"Si1–H2": 1.5, "Si1–H3": 1.5, "Si1–Cl4": 2.12}, "bader_charge_e": -0.05, "bader_charges_e": {"Si1": 1.97, "H2": -0.64, "H3": -0.64, "Cl4": -0.75}, "work_function_eV": {"clean": 5.15, "with_it": 5.47}, "d_band_centre_of_the_bonded_atoms_when_clean_eV": -1.26, "largest_move_of_a_slab_atom_Å": 0.17, "wavenumbers_cm-1": "34 65 105 120 257 453 462 697 776 887 2086 2093", "poses_and_their_eV_above_it_on_the_structures_mesh": [["Si to 1 Co and 1 Si", 0.0], ["Si to 1 Co and 2 Si; H to 1 Si", 0.15]], "structure_Å": "Si1 0.00 0.00 1.83; H2 1.21 0.68 2.40; H3 -1.21 0.68 2.40; Cl4 0.00 -1.87 2.82; Co(s) 0.01 -0.12 -0.51; Si(s) 0.00 2.13 -0.02"}, "run_times": ["a search for a fragment's poses with the learned potential PET-MAD (112 atoms): 211 s on 16 vCPUs (AMD EPYC).", "relaxations with a learned potential, and not DFT (112 atoms): 9 s on one shared H100.", "rev-vdW-DF2 relaxation of a slab, 6 runs (108 to 112 atoms): 32 to 165 s each on 16 vCPUs (AMD EPYC).", "rev-vdW-DF2 single point on a slab, with a search for lower electronic states, 3 runs (108 to 112 atoms): 19 to 404 s each on 16 vCPUs (AMD EPYC).", "r²SCAN+rVV10 single point on a slab, with a search for lower electronic states, 2 runs (108 to 112 atoms): 115 to 216 s each on 16 vCPUs (AMD EPYC).", "optB88-vdW single point on a slab, with a search for lower electronic states, 2 runs (108 to 112 atoms): 45 to 89 s each on 16 vCPUs (AMD EPYC).", "RPBE single point on a slab, with a search for lower electronic states, 2 runs (108 to 112 atoms): 34 to 60 s each on 16 vCPUs (AMD EPYC).", "rev-vdW-DF2 force constants of an adsorbate by finite differences in the DFT code (112 atoms): 472 s on 16 vCPUs (AMD EPYC)."]}